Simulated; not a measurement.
{"formula": "MnPd4Zn", "space_group": "C2/m", "property": "relaxed structure and formation energy", "method": {"name": "r²SCAN", "program": "dft", "known_error": "On magnetic metals in our tests, it missed measured formation enthalpies by 0.08 eV per atom and volumes by 2% on average. Its competing phases and elements may have used any of our builds. Put on one zero, their energies agreed within 0.13 meV per atom in nine of ten, but about one magnetic run in fifty ended in another state."}, "notes": ["A learned potential took the relaxation's first steps, and DFT finished it. No distortion of lower symmetry was looked for, except any that an order of spins or orbitals brings, so the crystal may be unstable against one.", "The hull is built from a list of measured and predicted phases of these elements, in the same method. Most of those were relaxed by a learned potential and then loosely by DFT, which in a few left the potential's cell as it was.", "In our tests the cohesive energies of 22 transition metals missed by 0.4 eV per atom on average, and a compound carries its elements' errors in proportion.", "The states at the Fermi level are averaged over about 0.1 eV.", "A label such as Pd1 counts that element's sites, in the structure's order.", "The formation energy is relative to antiferromagnetic δ-Mn (lower in r²SCAN than its usual form), fcc Pd (ferromagnetic in r²SCAN, unlike the real metal; the moments lower that metal by about 10 meV per Pd atom) and hcp Zn.", "Our list of phases has no other structure of this formula, so none was compared.", "r²SCAN can give a metal moments that are too large, or that the real one lacks, and can choose the wrong order."], "structure": {"cell": {"a": 10.835, "b": 2.888, "c": 5.792, "beta": 105.47}, "sites": [["Mn", "2a", 0, 0, 0], ["Pd", "4i", 0.3413, 0, 0.1743], ["Pd", "4i", 0.3445, 0, 0.6681], ["Zn", "2c", 0, 0, 0.5]], "relaxed_in": "r²SCAN", "before_relaxation": {"source": "a calculated one from the Alexandria database", "space_group": "C2/m", "cell": {"a": 10.864, "b": 2.939, "c": 5.831, "beta": 105.45}, "sites": [["Mn", "2a", 0, 0, 0], ["Pd", "4i", 0.3421, 0, 0.1733], ["Pd", "4i", 0.3443, 0, 0.6703], ["Zn", "2c", 0, 0, 0.5]]}}, "values": {"formation_energy_eV_per_atom": -0.438, "energy_above_hull_meV_per_atom": 29, "cohesive_energy_eV_per_atom": 3.95, "band_gap_eV": 0.0, "states_at_fermi_level_per_eV_per_atom": 0.32, "unenhanced_sommerfeld_coefficient_mJ_per_K2_per_mol_of_atoms": 0.75, "density_g_per_cm3": 10.38, "volume_Å3_per_atom": 14.56, "magnetic_order": "antiferromagnetic", "kind_of_order_is_decided_in_this_method": true, "net_moment_μB_per_formula_unit": 0.0, "dimensions_of_bonding": 3, "is_polar": false, "nearest_neighbours_Å": {"Pd–Zn": 2.6, "Mn–Pd": 2.63}, "neighbours": {"Mn": "8 Pd (4 at 2.63 and 4 at 2.64 Å), 2 Mn at 2.89 Å and 2 Zn at 2.90 Å [distorted cuboctahedron]", "Pd1": "2 Zn at 2.62 Å, 2 Mn at 2.64 Å and 8 Pd at 2.82 to 2.94 Å", "Pd2": "2 Zn at 2.60 Å, 2 Mn at 2.63 Å and 8 Pd at 2.82 to 2.94 Å", "Zn": "8 Pd (4 at 2.60 and 4 at 2.62 Å), 2 Zn at 2.89 Å and 2 Mn at 2.90 Å [cuboctahedron]"}, "lowest_mixture_of_other_formulas": [{"formula": "MnPd2", "space_group": "Pnma", "share_of_atoms": 0.5, "formation_energy_eV_per_atom": -0.454, "structure_is_from": "the Materials Project"}, {"formula": "Pd2Zn", "space_group": "Pnma", "share_of_atoms": 0.5, "formation_energy_eV_per_atom": -0.48, "structure_is_from": "the Materials Project"}], "energy_above_that_mixture_meV_per_atom": 29}, "run_times": {"relaxation_and_ground_state": ["The learned potential PET-OMat, first guess at the structure, which DFT may not use (6 atoms): 9 s on 4 vCPUs (AMD EPYC).", "r²SCAN single point, 4 runs (6 atoms, spin-polarised): from 12 s (120 k-points) to 23 s (480 k-points, light settings) on 4 vCPUs (AMD EPYC), summing to 75 s.", "r²SCAN single point, 9 runs (spin-polarised): from 8 s (12 atoms, 216 k-points, light settings) to 45 s (24 atoms, 120 k-points, light settings) on 16 vCPUs, summing to 2.9 min.", "r²SCAN relaxation, 2 runs (spin-polarised): 17 s (6 atoms, 540 k-points, 5 steps) and 36 s (12 atoms, 252 k-points, 6 steps) on 16 vCPUs.", "r²SCAN single point with band energies, 2 runs (12 atoms, 560 k-points, bands at 317 k-points, spin-polarised): 68 to 70 s each on 16 vCPUs (AMD EPYC).", "Together these used 1.7 vCPU-hours."]}}